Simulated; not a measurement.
{"formula": "Y5Sb4Te", "space_group": "I4/mmm", "property": "optical response and colour of a metal", "method": {"name": "r²SCAN+rVV10", "program": "dft", "known_error": "In our tests on 21 metals, its reflectance near 633 nm missed the measured one by 4 percentage points in the median, but by 19 to 28 in copper, TiN and AuAl₂, and in an earlier test by 38 in VN."}, "notes": ["The spectrum is that of independent particles, without local fields or spin–orbit coupling. The free electrons' damping isn't calculated, but taken as 0.1 eV. The transitions between bands are smeared by 0.1 eV, and their lifetimes, which would smooth peaks and dips, are left out.", "A reflectance is a flat surface's at normal incidence, and the colour is that of its mirror reflection in daylight. They and ε are means over polarisations. The film is free-standing and has that mean ε, and the sunlight is AM1.5G. The sphere is far smaller than the wavelength, and a value for a range is a mean over photon energy.", "The lowest plasmon is taken as the first energy at which ε₁ rises through zero with an ε₂ under 2, or under 5 if that zero is sharp. The strongest peak of energy loss can lie far higher."], "caution": "The crystal's structure or ground state is in some doubt; see the notes after the results.", "structure": {"cell": {"a": 4.366, "c": 30.872}, "sites": [["Y", "2a", 0, 0, 0], ["Y", "4e", 0, 0, 0.2], ["Y", "4e", 0, 0, 0.3978], ["Sb", "4e", 0, 0, 0.0989], ["Sb", "4e", 0, 0, 0.2996], ["Te", "2b", 0, 0, 0.5]], "relaxed_in": "r²SCAN+rVV10", "starting_structure": "a calculated one from the Alexandria database"}, "values": {"unscreened_plasma_energy_of_free_electrons_eV": 3.05, "least_unscreened_plasma_energy_over_polarisations_eV": 2.57, "polarisation_of_plasmon_and_onset": "across c", "lowest_plasmon_eV": 0.82, "interband_onset_eV": null, "width_of_clear_window_above_plasmon_eV": 0.05, "reflectance_percent": {"450 nm": 37, "550 nm": 38, "633 nm": 38, "650 nm": 38}, "permittivity_at_633_nm": {"ε1": 9.3, "ε2": 11}, "interband_ε2": {"0.5 eV": 2.0, "0.75 eV": 1.4, "1 eV": 3.0, "1.25 eV": 7.3, "1.5 eV": 8.0, "2 eV": 11, "3 eV": 10, "5 eV": 9.8}, "colour_CIELAB": {"L*": 68, "a*": 0, "b*": 1, "C*": 1}, "sunlight_absorbed_by_an_opaque_piece_percent": 62, "daylight_through_a_10_nm_film_percent": 37, "width_of_hyperbolic_range_eV": 0.0, "absorption_of_a_small_sphere_in_water_um2_per_um3": {"400 to 700 nm": 12, "700 to 1350 nm": 4.7}, "mean_interband_ε2_from_800_to_2500_nm": 4.2}, "ground_state": {"method": "r²SCAN+rVV10", "program": "dft", "energy_above_hull_meV_per_atom": 12, "magnetic_order": "none"}, "notes_on_the_results": {"notes": ["The free electrons' plasma energy is 3.05 eV (3.3 across c and 2.6 along c). The plasmon is given for light polarised across c, where the crystal conducts best. With the transitions between bands, the lowest plasmon lies at 0.82 eV, where that polarisation's ε₁ rises through zero and ε₂, with the free electrons' part, is 2.7. With such a loss a zero counts only if its width is under a fifth of its energy, and this one's width is 0.11 eV, which depends on the assumed damping. By axis, the lowest plasmons are: 0.82 eV across c and none under 8 eV (a zero at 0.80 eV is too damped) along c.", "Up to 8 eV, the mean ε₂ of the transitions between bands has a local peak of 11 at 2.1 eV. For light polarised across c, the ε₂ of the transitions between bands is already over 1 at 0.3 eV, the lowest energy that is looked at, so no onset is given. But it falls under 1 higher up. Counting only energies below 5 eV, it stays there longest from 0.48 eV, and that stretch ends at 0.87 eV. It stays under 1 from the plasmon up to 0.87 eV, which is a clear window of 0.05 eV, less than the transitions are smeared by.", "Between 0.5 and 5 eV, a small sphere of it in water absorbs with its most prominent peak at 0.76 eV, where its cross-section for each volume is 23 μm² per μm³ and ε is −3.3 + 3.1i for the polarisation that absorbs most. By 5 eV that cross-section has risen further, to 49. The sphere's plasmon needs ε₁ near −3.5 and a small ε₂.", "From 4.85 eV to 4.97 eV, ε₁ is negative for one polarisation and positive for another. But to count as hyperbolic it has to be larger in size than ε₂ in both, and no such range is 0.05 eV wide. Within that stretch it comes nearest at 4.93 eV, where ε is 0.40 + 11i across c and −0.34 + 9.1i along c.", "The remaining notes are on the crystal's structure and ground state.", "Another structure of this formula, one built by analogy with a form of Y₅Bi₄Te, in space group I4/m, lies 11 meV per atom below the crystal."]}, "run_times": {"this_property": ["r²SCAN+rVV10 single point with independent-particle optics (10 atoms, 200 k-points, 173 bands, k·p interpolation between the k-points): 2.2 min on 4 vCPUs (Intel Xeon)."]}}